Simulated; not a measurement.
{"formula": "Fr2PuO3", "space_group": "Cmc2_1", "property": "altermagnetism and spin splitting", "method": {"name": "r²SCAN+U (U = 1 eV on Pu)", "program": "dft", "known_error": "Its classing of a given order agreed with a second analysis for all 137 antiferromagnets in our tests, so it is as sure as the calculated order and structure."}, "notes": ["The values leave out spin–orbit coupling.", "The remaining notes are on the crystal's structure and ground state.", "Nearly all the compounds of Fr from which the hull is built are copies of like elements' compounds, so a missing competing phase is likelier than usual.", "The moments on plutonium are the spins alone, without the orbital moment, which opposes the spin and is usually as large or larger. The real moments on plutonium, and their order, may be quite different, or they may vanish.", "r²SCAN+U can choose the wrong magnetic order, or give one to a crystal that really has none."], "caution": "Some of these results are doubtful; see the notes after them.", "structure": {"cell": {"a": 11.815, "b": 7.781, "c": 6.536}, "sites": [["Fr", "8b", 0.1648, 0.141, 0], ["Pu", "4a", 0, 0.4182, 0.4704], ["O", "4a", 0, 0.1585, 0.4293], ["O", "8b", 0.1172, 0.4886, 0.7283]], "relaxed_in": "r²SCAN+U (U = 1 eV on Pu)", "starting_structure": "a guess, made by putting other elements into another crystal's structure, with its cell estimated from like compounds, by learned potentials and a fit to DFT's volumes"}, "values": {"is_altermagnet": false, "largest_spin_moment_within_a_sphere_μB": 3.26, "best_other_order_less_best_altermagnet_meV_per_magnetic_atom": -0.4}, "ground_state": {"method": "r²SCAN+U", "program": "dft", "energy_above_hull_meV_per_atom": 0, "magnetic_order": "antiferromagnetic"}, "notes_on_the_results": {"notes": ["In the calculated order, spins are opposed in all of the Pu–Pu pairs at 3.51 Å. The real crystal's pattern can be another.", "It isn't an altermagnet, since a translation takes one spin's atoms to the other's, which makes the two spins' bands the same at every k-point. Of the orders that were searched, the best altermagnet lies within 0.5 meV per Pu of it, which is too close to rank. That compares the best order of each sort on the structure and k-points of the search's rougher runs, and so leaves out what each gains by relaxing. The two oppose about the same shares of the near pairs of spins, so a list of orders by those shares may show them as one.", "The remaining notes are on the crystal's structure and ground state.", "An order of the f orbitals strains the crystal by up to 0.4% and shifts atoms by up to 0.04 Å, which is averaged out in the structure that is given."]}}